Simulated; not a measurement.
{"formula": "Ca2Si3", "space_group": "Cmcm", "property": "optical response and colour of a metal", "method": {"name": "r²SCAN", "program": "dft", "known_error": "In our tests on 21 metals, its reflectance near 633 nm missed the measured one by 4 percentage points in the median, but by 19 to 28 in copper, TiN and AuAl₂, and in an earlier test by 38 in VN."}, "notes": ["The spectrum is that of independent particles, without local fields or spin–orbit coupling. The free electrons' damping isn't calculated, but taken as 0.1 eV. The transitions between bands are smeared by 0.1 eV, and their lifetimes, which would smooth peaks and dips, are left out.", "A reflectance is a flat surface's at normal incidence, and the colour is that of its mirror reflection in daylight. They and ε are means over polarisations. The film is free-standing and has that mean ε, and the sunlight is AM1.5G. The sphere is far smaller than the wavelength, and a value for a range is a mean over photon energy. The dip is the lowest clear local minimum from 390 to 750 nm, and its place is only rough.", "The lowest plasmon is taken as the first energy at which ε₁ rises through zero with an ε₂ under 2, or under 5 if that zero is sharp. The strongest peak of energy loss can lie far higher. Over 8 eV ε₁ often grazes zero, so the plasmon can be many eV wide, and another zero could have counted. Its energy hasn't been tested against measurement."], "structure": {"cell": {"a": 4.477, "b": 24.887, "c": 3.907}, "sites": [["Ca", "4c", 0, 0.0722, 0.25], ["Ca", "4c", 0, 0.7976, 0.25], ["Si", "4c", 0, 0.3808, 0.25], ["Si", "4c", 0, 0.4755, 0.25], ["Si", "4c", 0, 0.6738, 0.25]], "relaxed_in": "r²SCAN", "starting_structure": "a calculated one from the Alexandria database"}, "values": {"unscreened_plasma_energy_of_free_electrons_eV": 3.62, "least_unscreened_plasma_energy_over_polarisations_eV": 2.03, "polarisation_of_plasmon_and_onset": "along c", "lowest_plasmon_eV": 13.97, "interband_onset_eV": null, "reflectance_percent": {"450 nm": 35, "550 nm": 23, "633 nm": 38, "650 nm": 41}, "permittivity_at_633_nm": {"ε1": -1.6, "ε2": 5.5}, "dip_in_reflectance": {"wavelength_nm": 530, "reflectance_percent": 22}, "interband_ε2": {"0.5 eV": 43, "0.75 eV": 32, "1 eV": 30, "1.25 eV": 23, "1.5 eV": 12, "2 eV": 5.0, "3 eV": 12, "5 eV": 7.1}, "plasmonic_quality_−ε1/ε2_at_633_nm": 0.28, "colour_CIELAB": {"L*": 59, "a*": 18, "b*": -10, "C*": 21}, "sunlight_absorbed_by_an_opaque_piece_percent": 49, "daylight_through_a_10_nm_film_percent": 62, "width_of_hyperbolic_range_eV": 0.0, "absorption_of_a_small_sphere_in_water_um2_per_um3": {"400 to 700 nm": 16, "700 to 1350 nm": 11}, "mean_interband_ε2_from_800_to_2500_nm": 28}, "ground_state": {"method": "r²SCAN", "program": "dft", "energy_above_hull_meV_per_atom": 42, "magnetic_order": "none"}, "notes_on_the_results": {"notes": ["The free electrons' plasma energy is 3.62 eV (2.5 along a, 2.0 along b and 5.4 along c). The plasmon is given for light polarised along c, where the crystal conducts best. That polarisation's ε₁ first rises through zero at 2.02 eV, but with an ε₂ of 4.5 that is too damped to count as a plasmon. With such a loss a zero counts only if its width is under a fifth of its energy, and this one's width is 0.56 eV. The lowest zero that is sharp, or has little loss, is the plasmon at 13.97 eV.", "Up to 8 eV, the mean ε₂ of the transitions between bands has a local peak of 15 at 3.6 eV. For light polarised along c, the ε₂ of the transitions between bands is already over 1 at 0.3 eV, the lowest energy that is looked at, so no onset is given. A clear window, in which it stays under 1 just above the plasmon, is looked for only where the plasmon lies under 5 eV.", "At 633 nm, by axis, ε is 2.1 + 3.6i along a, −5.8 + 8.1i along b and −1.0 + 4.8i along c. Depending on the polarisation, it reflects 19% along a, 58% along b and 36% along c, a contrast of 40 points by the unrounded values.", "Between 0.5 and 5 eV, a small sphere of it in water absorbs with its most prominent peak at 1.92 eV, where its cross-section for each volume is 25 μm² per μm³ and ε is −1.7 + 5.0i for the polarisation that absorbs most. By 5 eV that cross-section has risen further, to 68. The sphere's plasmon needs ε₁ near −3.5 and a small ε₂.", "From 3.46 eV to 4.70 eV, ε₁ is negative for one polarisation and positive for another, and that is the widest of several such stretches. But to count as hyperbolic it has to be larger in size than ε₂ in both, and no such range is 0.05 eV wide. Within that stretch it comes nearest at 4.16 eV, where ε is 4.5 + 11i along a, −4.2 + 13i along b and −5.5 + 13i along c."]}, "run_times": {"this_property": ["r²SCAN single point with independent-particle optics (10 atoms, 288 k-points, 144-point k-mesh for the optics, 116 bands, k·p interpolation between the k-points): 76 s on 4 vCPUs (AMD EPYC)."]}}